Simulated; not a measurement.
{"property": "hyperfine couplings of a paramagnetic defect, as ESR and ENDOR would see them", "host": "bixbyite Y₂O₃", "formula": "Y2O3", "defect": "Ge on a site of Y next to N on a site of O", "symbol": "Ge_Y–N_O", "charge": 1, "spin_S": "1/2", "lies_on": "site 2 of Y's 2 kinds (6 O at a mean 2.28 Å in the crystal)", "method": "Every coupling is calculated by DFT, and not measured, in the plane-wave PAW program VASP 6.6.1 (a patched build), with the tensors as in Szász, Hornos, Marsman and Gali (Phys. Rev. B 88, 075202). Each is under its method's name: the screened hybrid HSE06; DD-PBE0, an unscreened hybrid with a share of 1/ε∞ = 0.267 of exact exchange (with ε∞ from r²SCAN in our DFT code); the meta-GGA r²SCAN; or the GGA PBEsol. With less exact exchange a trapped carrier tends to spread further. The cell has 160 sites, on r²SCAN's lattice from our DFT code, with the Γ point alone, a cutoff of 400 eV and the PAW files Ge_d_GW, N, O and Y_sv. The starting structure and the spin came from an earlier search over sites, shapes and spins, in r²SCAN and HSE06 in our DFT code. HSE06 relaxed it at that spin, aiming at forces under 0.05 eV/Å. Each method was then made self-consistent at that one structure and spin, from HSE06's orbitals. The contact term includes VASP's perturbative term for the core's polarisation at N and O, which VASP finds with a GGA's potential in every method. It leaves out the frozen core's polarisation at Ge and Y. The calculation is scalar-relativistic, with no spin–orbit coupling, and so has no g shift and no orbital term. It has no vibrations either. Nuclear spins, moments and abundances are from EasySpin's table, after Stone (IAEA INDC(NDS)-0658 and 0650).", "lab_check": "For nuclei other than transition-metal guests' own, the method passed its check against 73 measured couplings of 45 centres: HSE06's median error in a coupling's size was 7%, with 65 within 30%. DD-PBE0's was 7%, r²SCAN's 10% and PBEsol's 19%. HSE06's median error in 16 measured quadrupole couplings' sizes was 8%, and 58 of 71 centres had the point group of their source's model. Signs weren't checked, and many of the measured values were read from abstracts or from others' tables. Another 8 measured centres have no finished calculation.", "known_error": "In tests in HSE06 on a few centres, the largest coupling of the atom with the most spin changed by up to 7% in a cell twice as large (5 centres, in SiC, AlN, Si₃N₄ and HfO₂), by up to 3% with a higher cutoff and finer grids (9 centres), and by under 1% when relaxed further (10). In the first two of those tests, weaker couplings changed by up to 11% and 6%. All of those were at the Γ point. For five more centres in smaller cells of InGaZnO₄, In₂O₃ and ZnO, three of them at a mean-value point, the higher cutoff and finer grids changed none by over 4%. In narrower gaps the spin reaches further, and the errors are larger: for Se⁺ in Si, in PBEsol, 512 sites on a mesh changed the nearest Si's coupling by about 20%, and a weaker one by over a factor of two. Each PAW file was tested on a few small radicals or free ions, against all-electron X2C in PySCF in the same functional, with the coupling's operator by our own code. Each isotope below has VASP's error in a for the worst test with s-like spin, and for the worst with pure p or d spin, whose a comes from polarisation alone, where there was such a test. Those errors are percentages of the all-electron HSE06 value, and a positive one lies on the side away from zero. With p or d spin, much of r²SCAN's and PBEsol's difference from HSE06 in a is this error in the core's treatment, so b and the atoms' spins compare the functionals more fairly. The field gradients weren't tested in that way. Quadrupole couplings of B, Zn, Ga, Ge and In may be somewhat off. Searching 61 defects again, with three times the random moves, found a lower state at 7 of their 183 stable charges (4%).", "definitions": "Couplings are for H = S·A·I, with the state's whole spin S, and include the sign of the isotope's magnetic moment. The isotropic part a is the contact term. The axial part b is half of the dipolar principal value of largest size, so an axial tensor has a + 2b along its axis and a − b across it. At g = 2, 28.0 MHz splits a line by 1 mT. Vzz is the electric field gradient's principal value of largest size, and η is |Vxx − Vyy|/|Vzz|. In the methods other than HSE06, b and Vzz are from the principal values whose axes lie nearest to HSE06's. An atom's spin is the net spin, in electrons, of all the space that is nearer to it than to any other atom, so a vacancy's is shared among its neighbours. The parts by angular momentum are those within its PAW sphere, which misses much of a diffuse orbital and can take in some of a neighbour's. Places are in Å from the defect's middle. They and the axes are in the Cartesian frame of the primitive cell below. A small v is a vacancy.", "structure_in_HSE06": {"in_words": "One Ge lies 0.33 Å from a 6-fold site of Y, with 3 O at 1.82 to 1.83 Å and 1 N at 1.86 Å. One N lies 0.61 Å from a 4-fold site of O, with 1 Ge at 1.86 Å, 3 Y at 2.54 to 2.64 Å and 7 O at 2.75 to 3.19 Å. Those two atoms are 1.86 Å apart.", "atoms_as_element_x_y_z_spin": ["Ge 0.39 0.56 0.63 -0.01", "N -0.39 -0.56 -0.63 0.87", "O 1.57 -0.36 1.65 0.00", "O -0.45 1.69 1.79 0.00", "O 1.53 1.52 -0.42 0.02", "Y 0.47 -2.48 -2.07 0.00", "Y -2.27 -2.13 0.29 0.01", "Y -2.26 0.63 -2.05 0.00", "O -1.26 -1.10 1.92 0.07", "O -1.36 2.27 -0.93 0.01", "O -0.85 -3.65 -0.60 0.01", "O 1.54 -0.84 -3.12 0.02", "O -3.58 -0.52 -0.59 0.00"]}, "spin_on_all_atoms_by_element": {"HSE06": {"Ge": -0.01, "N": 0.87, "O": 0.14, "Y": 0.01}, "DD-PBE0": {"Ge": -0.01, "N": 0.87, "O": 0.13, "Y": 0.01}, "r²SCAN": {"Ge": -0.01, "N": 0.84, "O": 0.16, "Y": 0.01}, "PBEsol": {"Ge": -0.01, "N": 0.77, "O": 0.23, "Y": 0.01}}, "isotopes": {"¹⁴N": {"I": "1", "γ/2π_MHz/T": 3.078, "Q_barn": 0.02044, "natural_abundance_percent": 99.632, "tests_on_radicals": {"with s-like spin": {"all_electron_a_in_HSE06_MHz": 127, "VASP's_error_percent": {"HSE06": 2, "r²SCAN": 13, "PBEsol": 5}}, "with pure p spin": {"all_electron_a_in_HSE06_MHz": 26.2, "VASP's_error_percent": {"HSE06": 6, "r²SCAN": 67, "PBEsol": 22}}, "VASP's_error_in_b_in_HSE06_percent": 3}}, "⁷³Ge": {"I": "9/2", "γ/2π_MHz/T": -1.49, "Q_barn": -0.19, "natural_abundance_percent": 7.73, "tests_on_radicals": {"with s-like spin": {"all_electron_a_in_HSE06_MHz": -209, "VASP's_error_percent": {"HSE06": -3, "r²SCAN": -4, "PBEsol": 0}}, "with pure p spin": {"all_electron_a_in_HSE06_MHz": -60.2, "VASP's_error_percent": {"HSE06": -12, "r²SCAN": -18, "PBEsol": 1}}, "VASP's_error_in_b_in_HSE06_percent": -1}}, "¹⁷O": {"I": "5/2", "γ/2π_MHz/T": -5.774, "Q_barn": -0.0256, "natural_abundance_percent": 0.038, "tests_on_radicals": {"with s-like spin": {"all_electron_a_in_HSE06_MHz": -275, "VASP's_error_percent": {"HSE06": 3, "r²SCAN": 15, "PBEsol": 6}}, "with pure p spin": {"all_electron_a_in_HSE06_MHz": -58.8, "VASP's_error_percent": {"HSE06": 5, "r²SCAN": 69, "PBEsol": 19}}, "VASP's_error_in_b_in_HSE06_percent": 2}}, "⁸⁹Y": {"I": "1/2", "γ/2π_MHz/T": -2.095, "natural_abundance_percent": 100.0, "tests_on_radicals": {"with pure d spin": "none", "with s-like spin": {"all_electron_a_in_HSE06_MHz": -782, "VASP's_error_percent": {"HSE06": 3, "r²SCAN": 4, "PBEsol": 3}}, "VASP's_error_in_b_in_HSE06_percent": 8}}}, "about_the_shells": "No symmetry was imposed on the runs. The approximate point group has those of the crystal's operations that keep the nearby atoms within 0.07 Å (0.2 Å in a flexible network, if its bonds match), and the main spins and their couplings within 15%, in HSE06 or on a mesh if one was run. Spins and tensors are averaged over it, since the supercell and its k-point often have less symmetry than the defect. Where they split like nuclei by more than that, the group found is too low. A shell is the nuclei of one element that lie about as far from the defect's middle and whose principal values match within about 5% of the largest, by symmetry or by chance. Its values are their mean, and its place, neighbours and axis are those of one of them. Only the defect's own atoms, those with the most spin and the most strongly coupled are given, and none that lies nearly as close to the defect's image in the next cell. The values are for one frozen structure, whose spin can be gathered on fewer atoms than ESR finds. A real centre that hops or tunnels between like distortions shows their average, and one on another of the host's sites may differ.", "approximate_point_group": "C1", "shells": [{"nucleus": "¹⁴N", "count": 1, "role": "the defect's own and the one with the most spin in HSE06", "place_Å": "-0.39 -0.56 -0.63", "neighbours": "1 Ge at 1.86 Å and 3 Y at 2.54 to 2.64 Å", "spin_on_each_atom": {"HSE06": 0.866, "DD-PBE0": 0.871, "r²SCAN": 0.842, "PBEsol": 0.765}, "spin_in_its_sphere_in_HSE06": {"s": 0.019, "p": 0.539}, "isotropic_a_MHz": {"HSE06": 22.5, "DD-PBE0": 22.8, "r²SCAN": 47.9, "PBEsol": 17.4}, "core's_part_of_a_in_HSE06_MHz": -39.0, "axial_b_MHz": {"HSE06": 38.0, "DD-PBE0": 38.2, "r²SCAN": 37.8, "PBEsol": 33.3}, "principal_values_in_HSE06_MHz": [98.6, -15.7, -15.3], "axis_of_b_in_HSE06": "-0.42 -0.53 0.74", "quadrupole_coupling_eQVzz/h_MHz": {"HSE06": -4.93, "DD-PBE0": -4.96, "r²SCAN": -4.8, "PBEsol": -4.42}, "η_in_HSE06": 0.96}, {"nucleus": "⁷³Ge", "count": 1, "role": "the defect's own", "place_Å": "0.39 0.56 0.63", "from_the_nearest_atom_with_the_most_spin_Å": 1.86, "neighbours": "3 O at 1.82 to 1.83 Å and 1 N at 1.86 Å", "spin_on_each_atom": {"HSE06": -0.009, "DD-PBE0": -0.009, "r²SCAN": -0.011, "PBEsol": -0.008}, "spin_in_its_sphere_in_HSE06": {"s": -0.007, "p": -0.01, "d": 0.004}, "isotropic_a_MHz": {"HSE06": 24.1, "DD-PBE0": 24.3, "r²SCAN": 22.5, "PBEsol": 22.9}, "axial_b_MHz": {"HSE06": 0.46, "DD-PBE0": 0.47, "r²SCAN": 0.5, "PBEsol": 0.35}, "principal_values_in_HSE06_MHz": [25.0, 23.9, 23.4], "axis_of_b_in_HSE06": "0.67 0.43 0.60", "quadrupole_coupling_eQVzz/h_MHz": {"HSE06": 37.1, "DD-PBE0": 37.4, "r²SCAN": 35.5, "PBEsol": 34.2}, "η_in_HSE06": 0.38}, {"nucleus": "¹⁷O", "count": 1, "place_Å": "-1.26 -1.10 1.92", "from_the_nearest_atom_with_the_most_spin_Å": 2.75, "neighbours": "3 Y at 2.18 to 2.22 Å", "spin_on_each_atom": {"HSE06": 0.073, "DD-PBE0": 0.07, "r²SCAN": 0.084, "PBEsol": 0.116}, "spin_in_its_sphere_in_HSE06": {"s": 0.003, "p": 0.064}, "isotropic_a_MHz": {"HSE06": -18.6, "DD-PBE0": -18.6, "r²SCAN": -22.5, "PBEsol": -14.9}, "core's_part_of_a_in_HSE06_MHz": 10.4, "axial_b_MHz": {"HSE06": -12.3, "DD-PBE0": -11.9, "r²SCAN": -13.9, "PBEsol": -17.8}, "principal_values_in_HSE06_MHz": [-43.2, -6.38, -6.29], "axis_of_b_in_HSE06": "-0.46 -0.31 0.83", "quadrupole_coupling_eQVzz/h_MHz": {"HSE06": -1.09, "DD-PBE0": -1.06, "r²SCAN": -1.27, "PBEsol": -1.78}, "η_in_HSE06": 0.69}, {"nucleus": "¹⁷O", "count": 1, "place_Å": "1.53 1.52 -0.42", "from_the_nearest_atom_with_the_most_spin_Å": 2.84, "neighbours": "1 Ge at 1.83 Å and 3 Y at 2.38 to 2.48 Å", "spin_on_each_atom": {"HSE06": 0.02, "DD-PBE0": 0.019, "r²SCAN": 0.022, "PBEsol": 0.025}, "spin_in_its_sphere_in_HSE06": {"s": 0.001, "p": 0.017}, "isotropic_a_MHz": {"HSE06": -5.46, "DD-PBE0": -5.56, "r²SCAN": -6.17, "PBEsol": -3.88}, "core's_part_of_a_in_HSE06_MHz": 2.77, "axial_b_MHz": {"HSE06": -3.77, "DD-PBE0": -3.73, "r²SCAN": -4.24, "PBEsol": -4.33}, "principal_values_in_HSE06_MHz": [-13.0, -1.79, -1.58], "axis_of_b_in_HSE06": "0.62 0.73 0.30", "quadrupole_coupling_eQVzz/h_MHz": {"HSE06": -5.02, "DD-PBE0": -5.02, "r²SCAN": -4.81, "PBEsol": -4.71}, "η_in_HSE06": 0.18}, {"nucleus": "¹⁷O", "count": 1, "place_Å": "1.54 -0.84 -3.12", "from_the_nearest_atom_with_the_most_spin_Å": 3.16, "neighbours": "4 Y at 2.22 to 2.36 Å", "spin_on_each_atom": {"HSE06": 0.018, "DD-PBE0": 0.017, "r²SCAN": 0.021, "PBEsol": 0.027}, "spin_in_its_sphere_in_HSE06": {"s": 0.001, "p": 0.015}, "isotropic_a_MHz": {"HSE06": -5.43, "DD-PBE0": -5.42, "r²SCAN": -6.72, "PBEsol": -4.91}, "core's_part_of_a_in_HSE06_MHz": 2.44, "axial_b_MHz": {"HSE06": -3.09, "DD-PBE0": -3.04, "r²SCAN": -3.75, "PBEsol": -4.21}, "principal_values_in_HSE06_MHz": [-11.6, -2.36, -2.32], "axis_of_b_in_HSE06": "-0.64 0.31 0.70", "quadrupole_coupling_eQVzz/h_MHz": {"HSE06": 0.87, "DD-PBE0": 0.88, "r²SCAN": 0.98, "PBEsol": 0.92}, "η_in_HSE06": 0.48}, {"nucleus": "⁸⁹Y", "count": 1, "place_Å": "-2.27 -2.13 0.29", "from_the_nearest_atom_with_the_most_spin_Å": 2.61, "neighbours": "5 O at 2.18 to 2.34 Å and 1 N at 2.61 Å", "spin_on_each_atom": {"HSE06": 0.012, "DD-PBE0": 0.012, "r²SCAN": 0.011, "PBEsol": 0.011}, "spin_in_its_sphere_in_HSE06": {"p": 0.01, "d": 0.006, "f": 0.004}, "isotropic_a_MHz": {"HSE06": -3.33, "DD-PBE0": -3.54, "r²SCAN": -2.47, "PBEsol": 0.0}, "axial_b_MHz": {"HSE06": -2.5, "DD-PBE0": -2.53, "r²SCAN": -2.68, "PBEsol": -2.24}, "principal_values_in_HSE06_MHz": [-8.33, -0.85, -0.81], "axis_of_b_in_HSE06": "0.70 0.58 -0.42"}, {"nucleus": "¹⁷O", "count": 1, "place_Å": "-3.31 -3.29 1.83", "from_the_nearest_atom_with_the_most_spin_Å": 4.69, "neighbours": "4 Y at 2.19 to 2.31 Å", "spin_on_each_atom": {"HSE06": 0.006, "DD-PBE0": 0.006, "r²SCAN": 0.008, "PBEsol": 0.012}, "spin_in_its_sphere_in_HSE06": {"p": 0.005}, "isotropic_a_MHz": {"HSE06": -3.02, "DD-PBE0": -2.99, "r²SCAN": -3.52, "PBEsol": -3.4}, "core's_part_of_a_in_HSE06_MHz": 0.87, "axial_b_MHz": {"HSE06": -1.22, "DD-PBE0": -1.16, "r²SCAN": -1.52, "PBEsol": -2.05}, "principal_values_in_HSE06_MHz": [-5.45, -1.88, -1.72], "axis_of_b_in_HSE06": "0.44 0.66 -0.61", "quadrupole_coupling_eQVzz/h_MHz": {"HSE06": -0.83, "DD-PBE0": -0.85, "r²SCAN": -0.89, "PBEsol": -0.73}, "η_in_HSE06": 0.86}, {"nucleus": "¹⁷O", "count": 1, "place_Å": "-0.85 -3.65 -0.60", "from_the_nearest_atom_with_the_most_spin_Å": 3.12, "neighbours": "4 Y at 2.25 to 2.32 Å", "spin_on_each_atom": {"HSE06": 0.009, "DD-PBE0": 0.008, "r²SCAN": 0.01, "PBEsol": 0.014}, "spin_in_its_sphere_in_HSE06": {"p": 0.007}, "isotropic_a_MHz": {"HSE06": -1.74, "DD-PBE0": -1.74, "r²SCAN": -2.25, "PBEsol": -1.4}, "core's_part_of_a_in_HSE06_MHz": 1.22, "axial_b_MHz": {"HSE06": -1.7, "DD-PBE0": -1.67, "r²SCAN": -1.98, "PBEsol": -2.35}, "principal_values_in_HSE06_MHz": [-5.14, -0.07, 0.0], "axis_of_b_in_HSE06": "0.35 0.94 0.03", "quadrupole_coupling_eQVzz/h_MHz": {"HSE06": -0.92, "DD-PBE0": -0.93, "r²SCAN": -0.98, "PBEsol": -0.93}, "η_in_HSE06": 0.61}], "agreement_between_methods": {"about": "Each is against HSE06. The overlap is 1 − Σ|s − s′|/Σ(|s| + |s′|) over all atoms, and is 1 where their spins are the same. The counts and the mean are over the shells above that have a principal value of 5 MHz or more in HSE06, and the mean is of the changes' sizes, in the principal value whose axis lies nearest to that of HSE06's largest. DD-PBE0 has nearly HSE06's share of exact exchange in this host, so their agreement is little test.", "DD-PBE0": {"overlap_of_the_atoms'_spins": 0.99, "shells_with_the_same_sign_of_a": "8 of 8", "same_strongest_shell": true, "mean_change_in_the_largest_principal_value_percent": 1}, "r²SCAN": {"overlap_of_the_atoms'_spins": 0.97, "shells_with_the_same_sign_of_a": "8 of 8", "same_strongest_shell": true, "mean_change_in_the_largest_principal_value_percent": 16}, "PBEsol": {"overlap_of_the_atoms'_spins": 0.9, "shells_with_the_same_sign_of_a": "8 of 8", "same_strongest_shell": true, "mean_change_in_the_largest_principal_value_percent": 20}}, "host_crystal": {"space_group": "Ia-3", "primitive_cell_Å": ["5.3045 5.3045 5.3045", "5.3045 -5.3045 -5.3045", "-5.3045 5.3045 -5.3045"], "supercell_matrix": [[-1, 1, 0], [0, -1, 1], [1, 2, 1]], "nearest_image_Å": 15}, "run_times": ["a rough start in PBEsol or PBEsol+U, an HSE06 relaxation, and the couplings in HSE06 and then in the three other methods, in VASP (160 atoms): 3,478 s on 32 vCPUs (Intel Xeon)."]}